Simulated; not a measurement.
{"formula": "Mg3TeSe2", "space_group": "Cc", "property": "point defect", "of": {"defect": "N on Te's site"}, "method": {"name": "HSE06 supercell at one k-point, with the atoms held where r²SCAN+rVV10 left them after a search in PBEsol, and corrected for its size", "program": "VASP 6.6.1, with our DFT code for the band gap and the permittivities, and pydefect 0.10.1 for the correction", "known_error": "Only two deep acceptors' levels were checked, which were 0.06 and 0.13 eV deeper than measured; it binds localised holes less deeply than our study in r²SCAN, by up to 2 eV in the widest gaps."}, "notes": ["Charges from +1 to −1 were calculated, in a supercell of 48 atoms whose images lie 11.4 Å apart. There, at one mean-value k-point, away from Γ, VASP relaxed eight defect structures with PBEsol, and then, with r²SCAN+rVV10, the best at each charge that the defect held. A relaxation stops, often at its first step in the second functional, once it is predicted to gain under 4 meV more in the first or 8 meV in the second, and that gain is counted. One that runs out of steps may have up to 50 meV left. The size correction (after Kumagai and Oba) uses a static permittivity of 6.9 to 7.0 by axis.", "Only the nearest neighbours are listed, so longer bonds may be left out.", "The remaining notes are on the crystal's structure and ground state.", "The gap in r²SCAN+rVV10 is typically 20 to 30% too narrow, by our tests.", "With spin–orbit coupling a gap in r²SCAN+rVV10 is usually too narrow, so it needn't be nearer the real one than the gap without."], "caution": "Some of these results are doubtful; see the notes after them.", "values": {"host_band_gap_eV": 3.24, "stable_charges": [0, -1], "further_charges_may_be_stable": true, "transition_levels": [{"charges": "0/-1", "above_valence_band_eV": null, "below_conduction_band_eV": null}]}, "structure": {"cell": {"a": 7.461, "b": 12.939, "c": 7.452, "beta": 109.3}, "sites": [["Mg", "4a", 0, 0.0824, 0], ["Mg", "4a", 0.0262, 0.239, 0.5018], ["Mg", "4a", 0.031, 0.4057, 0.0222], ["Te", "4a", 0.3934, 0.086, 0.1308], ["Se", "4a", 0.3928, 0.2544, 0.6339], ["Se", "4a", 0.3947, 0.4175, 0.1332]], "relaxed_in": "r²SCAN+rVV10", "starting_structure": "a calculated one from the Alexandria database"}, "ground_state": {"method": "r²SCAN+rVV10", "program": "our DFT code", "energy_above_hull_meV_per_atom": 27, "magnetic_order": "none"}, "notes_on_the_results": {"notes": ["VASP then ran HSE06 on two of the defect's structures and on the perfect cell, with the atoms held. Those are the states that were stable in r²SCAN or might become so, and the hybrid hasn't tested any other charge. The valence-band top is the perfect cell's highest level, moved by r²SCAN's step from its k-point to the true top, and the gap of 3.2 eV is HSE06's by our DFT code. These values leave out spin–orbit coupling, which narrows the ground state's gap by 0.13 eV.", "As the Fermi level rises through the gap, the defect's charge goes from 0 to −1. (0/−1) isn't settled: at a charge of 0, the study in r²SCAN, with self-interaction taken out, traps its hole, and the hybrid binds it less than that study does, and by under 0.6 eV if at all, on a structure from that study. It isn't known whether the defect can turn positive.", "Counting from the valence-band top, the study from r²SCAN+rVV10's energies, in the same gap, has (0/−1) at 0.75 eV. That study's energy at a charge of 0 isn't plain r²SCAN's, whose self-interaction tends to spread a carrier. The trapped hole's energy is taken from its orbital, as calculated in the same structure without that carrier.", "At a charge of −1, it has 4 Mg at 2.05 Å, where Te had 4 Mg at 2.77 Å, and 4 Mg atoms have moved 0.7 Å towards the defect's site.", "With self-interaction taken out, the study in r²SCAN traps a hole 0.75 eV from the valence-band top, at a charge of 0. Methods can differ by half an eV or more on such a carrier, even on one structure.", "These further numbers aren't settled. A state at a charge of 0 isn't counted, since a carrier is bound less than in r²SCAN with its self-interaction taken out. If it is counted, then by HSE06's own states, at 0 and −1, (0/−1) lies 0.37 eV above the valence-band top. The energy of so spread a hole depends on the cell. At its one k-point, the perfect crystal's highest filled level lies 0.03 eV below the valence-band top, and the hole gains up to 0.10 eV by exchange with itself.", "No starting structure put a second hole into the first one's distortion, so a state with two may lie lower than any here, which would deepen its level or add one.", "HSE06 often makes so wide a gap too narrow, by a few tenths of an eV or, in the widest, by over 2 eV, so levels may lie further from one edge or both than is given, and one just inside the true gap may be missed."]}, "run_times": {"this_property": ["Our DFT code, r²SCAN single point, 2 runs (12 atoms): 14 s (3×3×3 k-mesh) and 37 s (5×5×5 k-mesh) on 4 vCPUs (AMD EPYC).", "Our DFT code, r²SCAN single point with band energies (12 atoms, 3×3×3 k-mesh, bands at 77 k-points): 17 s on 16 vCPUs (AMD EPYC).", "Our DFT code, r²SCAN single point with band energies, 2 runs (12 atoms): 19 s (3×3×3 k-mesh, bands at 10 k-points) and 27 s (4×4×4 k-mesh, bands at 4 k-points) on 4 vCPUs (AMD EPYC).", "Our DFT code, HSE06 single point with band energies (12 atoms, 3×3×3 k-mesh, bands at 2 k-points): 2.1 min on 16 vCPUs (AMD EPYC).", "Our DFT code, r²SCAN DFPT Γ-point phonons, permittivity and Born charges with their ground state (12 atoms, 3×3×3 k-mesh, further k-points of its own for the field's response): 74 s on 16 vCPUs (AMD EPYC).", "pydefect, finite-size charge corrections, 17 runs: 2 to 4 s each on 4 vCPUs (AMD EPYC), summing to 45 s.", "Its runs, timed or not, include those on the perfect crystal, and the semilocal search for the defect's structures."]}}